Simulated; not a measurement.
{"material": "amorphous Bi₆₂Si₂₅Ti₁₃ oxide", "family": "optical oxide films and glasses", "design": {"base": "Bi", "second": "Si", "second_percent": 25, "third": "Ti", "third_percent": 13, "fourth": null, "fourth_percent": 0}, "nominal_atomic_percent": {"Bi": 23.05, "O": 62.83, "Si": 9.29, "Ti": 4.83}, "method": "One cell of this glass, which learned potentials quenched from the melt and DFT then relaxed. One cell's values scatter about the glass's. Springs kept the hot anions from pairing. So fast a quench leaves more disorder than a real glass has, and the composition may really crystallise or unmix. VASP then calculated the cells in r²SCAN+rVV10 at one k-point, without spin. A cell counts as relaxed if no force is over 0.15 eV/Å. A learned potential proposes how the ions follow a strain or a field, and directions in which it slides are pinned. That can leave one cell's modulus a fifth too high. The moduli are Voigt's averages, an upper bound. Neighbours are counted within 1.32 times the cation's usual distance to its three nearest anions, and their means are over the cations. The mean bond length averages each kind of bond's median. The formation energy is from the elements' crystals and molecules, whose runs had their own cutoff and k-meshes, with no correction. The electrons' responses are plain r²SCAN's. ε∞ and the Born charges are from our DFT code, by perturbation theory on a 3×3×3 mesh, and the ions' part of κ from its r²SCAN+rVV10 forces at one k-point. For the charges and the ions' part, our DFT code first relaxed each cell's atoms and volume again, in r²SCAN+rVV10. ε∞, the other values and any relaxed structure shown are of the cells as VASP had relaxed them. The spectrum is VASP's, of independent electrons on a 2×2×2 mesh, with the empty bands raised by HSE06's shift. Tauc's line is fitted where α is 30,000 to 200,000 per cm, and no gap is given where it ends well below the cells' lowest transitions. The index is at 633 nm, from our DFT code's ε∞, with that spectrum's dispersion.", "check_against_measurements": {"summary": "Against measurements on dense films and bulk glasses of oxides and oxynitrides, this method's mean error, and its root-mean-square error in a change, were: density 1% low and 5% (45 cases); Young's modulus 18% low and 21% (29 cases); index 1% high and 3% (34 cases); dielectric constant κ 3% low and 37% (76 cases); Tauc gap 13% low and 23% (31 cases, and 1 with no value). Over amorphous materials of all sorts, they were 1% high and 2% for 50 bond lengths, and 1% high and 13% for 53 coordination numbers. No formation energy or thermal conductivity was compared. Those cases had ε∞, the Born charges and the forces from VASP, so the index and κ with our DFT code's haven't been compared with measurements.", "properties": {"density": {"bar": "met", "least_change_taken_as_resolved": "12%"}, "Young's modulus": {"bar": "missed, with an error in a change of 21% (23% among films), against a bar of 11% and 64% for predicting no change", "least_change_taken_as_resolved": "26%"}, "refractive index": {"bar": "missed, with an error in a change of 4.1% among films, against a bar of 3.5% and 19% for predicting no change", "least_change_taken_as_resolved": "7%"}, "dielectric constant κ": {"bar": "missed, with an error in a change of 37% (45% among films), against a bar of 15% and 90% for predicting no change", "least_change_taken_as_resolved": "57%"}, "Tauc gap": {"bar": "missed, with an error in a change of 23%, against a bar of 9% and 39% for predicting no change", "least_change_taken_as_resolved": "26%"}, "mean bond length": {"bar": "missed, with an error in a change of 2.7% among films, against a bar of 2% and 22% for predicting no change", "least_change_taken_as_resolved": "4%"}, "mean coordination number": {"bar": "missed, with an error in a change of 13% (15% among films), against a bar of 10% and 69% for predicting no change", "least_change_taken_as_resolved": "17%"}}}, "atoms_in_the_cell": {"Bi": 22, "O": 61, "Si": 9, "Ti": 5}, "density_g_per_cm3": 6.486, "youngs_modulus_gpa": 55.624, "mean_coordination": 4.861, "mean_bond_length_angstrom": 2.088, "formation_energy_ev_per_atom": -2.071, "static_dielectric_constant": 18.916, "refractive_index": 2.129, "tauc_gap_ev": 3.666, "bulk_modulus_gpa": 38.307, "shear_modulus_gpa": 22.108, "electronic_dielectric_constant": 4.29, "hse06_gap_between_levels_at_gamma_ev": 3.469, "failures": [], "structure_from_the_learned_potential": {"cubic_cell_side_angstrom": 11.648, "positions_angstrom": {"Bi": [[8.348, 4.327, 6.88], [10.382, 3.012, 3.384], [0.445, 7.443, 6.81], [9.087, 7.797, 4.324], [2.847, 5.887, 2.983], [2.904, 9.127, 8.545], [6.701, 11.378, 3.418], [4.639, 2.873, 9.34], [3.233, 11.077, 2.821], [5.739, 8.994, 6.088], [3.308, 2.491, 5.697], [6.556, 1.213, 0.441], [10.655, 2.499, 9.953], [9.289, 10.648, 5.948], [6.64, 10.967, 8.911], [11.26, 9.138, 10.598], [5.828, 6.519, 8.812], [2.074, 11.496, 11.057], [7.897, 9.177, 0.274], [0.483, 5.338, 0.309], [10.485, 10.928, 2.109], [6.557, 5.605, 1.177]], "O": [[6.062, 5.356, 7.078], [0.004, 2.36, 1.805], [6.566, 7.192, 2.587], [8.918, 6.021, 8.053], [8.679, 3.057, 9.169], [3.818, 7.665, 2.818], [0.749, 10.971, 3.371], [3.978, 5.258, 8.883], [7.031, 0.432, 6.94], [3.73, 7.095, 10.681], [7.3, 4.428, 2.66], [11.081, 6.941, 11.069], [5.883, 1.114, 9.799], [5.125, 0.084, 2.032], [10.915, 4.6, 9.731], [4.8, 2.713, 0.265], [11.314, 2.014, 8.06], [4.88, 1.061, 5.332], [4.427, 5.038, 1.584], [7.165, 1.799, 2.642], [0.376, 4.284, 3.963], [10.832, 7.52, 8.452], [1.248, 2.087, 11.163], [2.001, 1.28, 4.51], [0.73, 5.345, 6.528], [9.994, 9.211, 0.813], [4.62, 2.813, 2.936], [0.457, 11.42, 6.087], [7.78, 3.0, 0.044], [7.675, 9.436, 5.137], [10.113, 4.112, 5.571], [5.436, 7.188, 5.171], [2.922, 9.967, 1.047], [8.815, 7.995, 9.885], [1.91, 9.1, 10.513], [5.337, 2.58, 7.308], [9.987, 9.73, 3.844], [2.552, 1.514, 7.417], [10.881, 1.258, 4.384], [4.376, 9.766, 10.113], [2.438, 3.48, 1.516], [1.657, 6.598, 1.49], [4.565, 7.996, 7.851], [0.234, 10.894, 0.193], [8.806, 10.118, 8.064], [5.297, 8.636, 0.926], [7.904, 10.705, 1.824], [7.083, 2.506, 5.27], [10.992, 6.616, 4.884], [1.933, 5.113, 10.513], [0.96, 11.273, 8.994], [5.433, 9.488, 3.536], [5.422, 4.618, 4.631], [7.144, 8.039, 7.481], [9.866, 8.535, 6.257], [6.317, 4.136, 9.724], [7.774, 10.897, 10.71], [2.338, 0.906, 1.51], [2.03, 7.114, 8.642], [7.785, 5.801, 5.295], [8.46, 5.299, 10.69]], "Si": [[7.81, 3.826, 10.314], [6.138, 1.604, 6.28], [6.146, 5.773, 5.488], [4.089, 3.399, 1.528], [0.63, 0.406, 4.572], [5.299, 8.234, 2.536], [2.851, 6.118, 9.677], [1.442, 2.204, 1.121], [11.396, 5.067, 5.261]], "Ti": [[6.365, 3.192, 3.608], [9.887, 6.117, 9.699], [0.904, 0.749, 7.647], [8.88, 8.246, 8.062], [3.747, 8.788, 11.509]]}}, "structure_relaxed_by_dft": {"cubic_cell_side_angstrom": 11.58, "positions_angstrom": {"Bi": [[8.295, 4.292, 6.849], [10.246, 3.018, 3.343], [0.433, 7.395, 6.751], [9.006, 7.766, 4.296], [2.85, 5.794, 2.984], [2.868, 9.068, 8.528], [6.666, 11.336, 3.433], [4.565, 2.85, 9.303], [3.202, 11.037, 2.849], [5.675, 8.982, 6.072], [3.303, 2.498, 5.681], [6.54, 1.135, 0.405], [10.594, 2.425, 9.934], [9.251, 10.623, 5.923], [6.619, 10.872, 8.848], [11.177, 9.088, 10.542], [5.792, 6.474, 8.777], [2.082, 11.419, 11.01], [7.848, 9.076, 0.295], [0.47, 5.276, 0.358], [10.393, 10.914, 2.084], [6.523, 5.641, 1.121]], "O": [[6.069, 5.31, 7.024], [11.532, 2.357, 1.741], [6.569, 7.201, 2.611], [8.864, 5.999, 8.035], [8.633, 3.079, 9.055], [3.789, 7.612, 2.791], [0.741, 10.906, 3.325], [3.945, 5.182, 8.811], [7.002, 0.413, 6.868], [3.744, 7.048, 10.59], [7.313, 4.429, 2.585], [10.992, 6.896, 11.05], [5.898, 1.119, 9.715], [5.094, 0.104, 2.029], [10.855, 4.545, 9.764], [4.738, 2.66, 0.192], [11.273, 1.957, 8.023], [4.873, 1.048, 5.248], [4.415, 5.014, 1.509], [7.183, 1.8, 2.626], [0.376, 4.283, 3.854], [10.777, 7.486, 8.446], [1.231, 2.106, 11.056], [1.945, 1.311, 4.482], [0.794, 5.285, 6.442], [9.95, 9.138, 0.856], [4.626, 2.81, 2.87], [0.418, 11.326, 6.031], [7.82, 2.892, 0.009], [7.615, 9.374, 5.12], [10.085, 4.054, 5.514], [5.372, 7.164, 5.142], [2.905, 9.933, 1.055], [8.764, 7.954, 9.875], [1.897, 9.024, 10.506], [5.284, 2.565, 7.237], [9.895, 9.758, 3.864], [2.568, 1.455, 7.389], [10.75, 1.225, 4.326], [4.363, 9.721, 10.09], [2.414, 3.478, 1.496], [1.648, 6.571, 1.518], [4.505, 7.913, 7.789], [0.195, 10.891, 0.173], [8.755, 10.08, 8.078], [5.29, 8.611, 0.95], [7.852, 10.647, 1.813], [7.071, 2.518, 5.227], [10.926, 6.578, 4.857], [1.946, 5.05, 10.495], [0.964, 11.109, 8.913], [5.34, 9.474, 3.568], [5.396, 4.611, 4.566], [7.081, 8.038, 7.491], [9.811, 8.484, 6.251], [6.261, 4.117, 9.719], [7.729, 10.832, 10.681], [2.314, 0.921, 1.488], [1.986, 7.048, 8.605], [7.758, 5.821, 5.231], [8.392, 5.265, 10.675]], "Si": [[7.771, 3.784, 10.25], [6.115, 1.601, 6.219], [6.119, 5.763, 5.437], [4.07, 3.375, 1.461], [0.59, 0.41, 4.525], [5.268, 8.208, 2.567], [2.829, 6.054, 9.622], [1.408, 2.209, 1.093], [11.36, 5.024, 5.193]], "Ti": [[6.363, 3.199, 3.54], [9.839, 6.072, 9.686], [0.915, 0.695, 7.597], [8.837, 8.209, 8.037], [3.729, 8.727, 11.474]]}}, "run_times": ["r²SCAN response to a field in our DFT code, 8 runs (97 to 102 atoms): 30 to 38 s each on one H100.", "r²SCAN+rVV10 relaxation in our DFT code, 4 runs (97 to 102 atoms): 67 to 291 s each on 8 vCPUs (AMD EPYC, Intel Xeon).", "r²SCAN+rVV10 force constants in our DFT code, along moves proposed by the learned potential PET-MAD-S 1.6, 4 runs (97 to 102 atoms): 168 to 414 s each on 8 vCPUs (AMD EPYC, Intel Xeon)."]}